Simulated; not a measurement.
{"formula": "Pd2Cu2Ag3", "space_group": "Cmmm", "property": "electric field gradients and quadrupole couplings", "method": {"name": "r²SCAN", "program": "our DFT code", "known_error": "In our tests on 74 crystals, 83 quadrupole couplings of various elements lay typically 10% from the measured ones, and within 25% four times in five, though small ones can be far off."}, "notes": ["The gradients are for atoms at rest. Vzz is the tensor's principal value of largest size. A coupling is the size of eQVzz/h, for the isotope's tabulated quadrupole moment Q (Stone, IAEA, INDC(NDS)-0833, 2021). A site's number counts its element's sites in the structure's order.", "The gradient at Pd is what is left of large parts that cancel. In our repeats of gradients over 0.3 × 10²¹ V/m² that passed our other checks, our DFT code's and VASP's sizes differed by over a quarter at 3 of 36 sites of Pd and 12 of 55 of Pt."], "caution": "Some of these results are doubtful; see the notes after them.", "structure": {"cell": {"a": 4.075, "b": 18.539, "c": 2.777}, "sites": [["Pd", "4i", 0, 0.1599, 0], ["Cu", "4j", 0, 0.2837, 0.5], ["Ag", "2a", 0, 0, 0], ["Ag", "4j", 0, 0.4219, 0.5]], "relaxed_in": "r²SCAN", "starting_structure": "a calculated one from the Alexandria database"}, "values": {"sites": {"Pd": {"Vzz_1e21_V_per_m2": -3.23, "asymmetry": 0.05, "isotope": "105Pd", "quadrupole_coupling_size_MHz": 51.5, "highest_NQR_line_MHz": 15.4}, "Cu": {"Vzz_1e21_V_per_m2": 1.42, "asymmetry": 0.09, "Vzz_axis": "along c", "isotope": "63Cu", "quadrupole_coupling_size_MHz": 7.53, "highest_NQR_line_MHz": 3.77}, "Ag1": {"Vzz_1e21_V_per_m2": -1.36, "asymmetry": 0.07}, "Ag2": {"Vzz_1e21_V_per_m2": -0.88, "asymmetry": 0.06}}}, "ground_state": {"method": "r²SCAN", "program": "our DFT code", "energy_above_hull_meV_per_atom": 52, "magnetic_order": "none"}, "notes_on_the_results": {"notes": ["By Löwdin's projections, Cu's d orbitals hold 9.81 electrons, and dxy + dx²−y² − (dxz + dyz)/2 − dz² is −0.01, with z along the axis of Vzz. These counts move charge from anions to cations, so they compare only between sites with like neighbours, and to about 0.03 electron. A positive imbalance makes Vzz more positive, but uneven p orbitals, which aren't counted, often outweigh it.", "At Pd, Ag1 and Ag2, a coarser mesh of k-points may change the gradient by up to a quarter, or by 0.04 × 10²¹ V/m² where it is small."]}, "run_times": {"this_property": ["Our DFT code, r²SCAN single point with electric field gradients, 2 runs (7 atoms): 12 s (1,944 k-points) and 28 s (3,780 k-points) on 16 vCPUs (AMD EPYC).", "Our DFT code, r²SCAN single point (7 atoms, 832 k-points): 45 s on 4 vCPUs (AMD EPYC).", "Together these used 14 vCPU-minutes."]}}